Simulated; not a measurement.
{"formula": "CaTiO(PO4)", "space_group": "C2/c", "property": "magnetic ground state among collinear orders", "method": {"name": "r²SCAN+U (U = 1.4 eV on Ti)", "program": "dft", "known_error": "On oxides and halides with a U in our tests, it told rightly whether a magnet has a net moment or is an antiferromagnet in 158 of 184, missed measured ordered moments by 0.3 μB on average, and gave an order to 10 of 11 that really have none. Its competing phases and elements may have used any of our builds. Put on one zero, their energies agreed within 0.13 meV per atom in nine of ten, but about one magnetic run in fifty ended in another state."}, "notes": ["The moments are spins alone, and a site's is that within a sphere whose radius is about 0.4 of its atom's shortest bond.", "A label such as O1 counts that element's sites, in the structure's order.", "A U can give moments to a compound with one d electron that really has none, as it does the metal SrVO₃, and VO₂, whose ions really pair."], "caution": "Some of these results are doubtful; see the notes after them.", "values": {"magnetic_order": "antiferromagnetic", "kind_of_order_is_decided_in_this_method": false, "net_moment_μB_per_formula_unit": 0.0, "site_moments_μB": {"Ti": [0.67, -0.67], "O1": [0.04, -0.04]}, "list_of_orders": [{"order": "the ground state's order (spins opposed in none of the Ti–Ti pairs at 3.47 Å and all at 5.52 Å)", "energy_meV_per_magnetic_atom": -0.5}, {"order": "spins opposed in half of the Ti–Ti pairs at 3.47 Å and all at 5.52 Å", "energy_meV_per_magnetic_atom": -0.4}, {"order": "spins opposed in all of the Ti–Ti pairs at 3.47 Å and all at 5.52 Å", "energy_meV_per_magnetic_atom": -0.4}, {"order": "spins opposed in none of the Ti–Ti pairs at 3.47 Å and half at 5.52 Å", "energy_meV_per_magnetic_atom": -0.2}, {"order": "parallel spins", "energy_meV_per_magnetic_atom": 0}]}, "structure": {"cell": {"a": 6.624, "b": 8.836, "c": 6.95, "beta": 112.17}, "sites": [["Ca", "4e", 0, 0.3327, 0.25], ["Ti", "4a", 0, 0, 0], ["P", "4e", 0, 0.678, 0.25], ["O", "4e", 0, 0.0814, 0.25], ["O", "8f", 0.1108, 0.2215, 0.6357], ["O", "8f", 0.1644, 0.4269, 0.9115]], "relaxed_in": "r²SCAN+U (U = 1.4 eV on Ti)", "starting_structure": "a calculated one from the Alexandria database"}, "ground_state": {"method": "r²SCAN+U", "program": "dft", "energy_above_hull_meV_per_atom": 2}, "notes_on_the_results": {"notes": ["By their coarse meshes of k-points, the list's energies can be several meV off.", "The lowest orders that were compared lie within 1 meV per magnetic atom of each other, so in this method the crystal would order only below about 10 K, if at all, unless other pairs of spins couple more strongly.", "The magnetic order is undecided, since the lowest states are too close to rank with confidence. One of them has a net moment of 1.0 μB per formula unit, and the values are for another. Spins are parallel out to 3.47 Å, and opposed in all of the Ti–Ti pairs at 5.52 Å and in all at 5.82 Å. The spins form alternating (010) layers, 4.4 Å apart.", "This is the lowest state found from ten collinear starts. The list's distances and energies, per Ti, are from rougher runs with fewer k-points, on the structure relaxed from parallel spins. With the full k-points, and relaxed only where that promised a gain, this state lies 0.5 meV per Ti below parallel spins. Relaxing this order promised next to no gain, so its structure is the one to which the parallel start relaxed. The gap depends on the order: in r²SCAN+U and on the same k-points, another state, with a net moment of 1.0 μB per formula unit, has a gap that is 0.15 eV narrower. In the rougher runs, an opposed order at −0.4 meV per Ti has a gap in r²SCAN+U that is 0.42 eV wider than parallel spins'. The list leaves out further states, from −0.2 up.", "The electrons with a U may settle in several states, and this is the lowest that a search found in this cell."]}}